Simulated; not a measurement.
{"formula": "LaGaO3", "space_group": "Pnma", "property": "point defect", "of": {"defect": "Mg on Ga's site"}, "method": {"name": "HSE06 supercell at one k-point, with the atoms held where r²SCAN left them after a search in PBEsol, and corrected for its size", "program": "VASP 6.6.1, with our DFT code for the band gap and the permittivities, and pydefect 0.10.1 for the correction", "known_error": "Only two deep acceptors' levels were checked, which were 0.06 and 0.13 eV deeper than measured; it binds localised holes less deeply than our study in r²SCAN, by up to 2 eV in the widest gaps."}, "notes": ["Charges from +3 to −1 were calculated, in a supercell of 80 atoms whose images lie 11.0 Å apart. There, at one mean-value k-point, away from Γ, VASP relaxed 13 defect structures with PBEsol, and then, with r²SCAN, the best at each charge that the defect held. A relaxation stops, often at its first step in the second functional, once it is predicted to gain under 4 meV more in the first or 8 meV in the second, and that gain is counted. One that runs out of steps may have up to 50 meV left. The size correction (after Kumagai and Oba) uses a static permittivity of 25 to 31 by axis.", "This Mg has no valence electron left to give once the defect's charge is −1, so at +1 the further holes are on the host's atoms, some of which may have formed a new bond. Only the nearest neighbours are listed, so longer bonds may be left out.", "The remaining notes are on the crystal's structure and ground state.", "The gap in r²SCAN is typically 20 to 30% too narrow, by our tests."], "caution": "Some of these results are doubtful; see the notes after them.", "values": {"host_band_gap_eV": 5.42, "stable_charges": [1, -1], "transition_levels": [{"charges": "+1/-1", "above_valence_band_eV": 0.55, "below_conduction_band_eV": 4.86}]}, "structure": {"cell": {"a": 5.501, "b": 7.782, "c": 5.523}, "sites": [["La", "4c", 0.0203, 0.25, 0.4947], ["Ga", "4a", 0, 0, 0], ["O", "4c", -0.0086, 0.25, 0.9307], ["O", "8d", 0.2262, 0.5371, 0.7267]], "relaxed_in": "r²SCAN", "starting_structure": "a measured one from the Crystallography Open Database"}, "ground_state": {"method": "r²SCAN", "program": "our DFT code", "energy_above_hull_meV_per_atom": 0, "magnetic_order": "none"}, "notes_on_the_results": {"notes": ["VASP then ran HSE06 on three of the defect's structures and on the perfect cell, with the atoms held. Those are the states that were stable in r²SCAN or might become so, and the hybrid hasn't tested any other charge. The valence-band top is the perfect cell's highest level, moved by r²SCAN's step from its k-point to the true top, and the gap of 5.4 eV is HSE06's by our DFT code.", "As the Fermi level rises through the gap, the defect's charge goes from +1 to −1. (+1/−1) lies 0.55 eV above the valence-band top and 4.86 eV below the conduction-band bottom. It takes more than one electron at once (negative U), and there the charge 0 lies 0.19 eV higher.", "Counting from the valence-band top, the study from r²SCAN's energies, in the same gap, has (+1/0) unsettled at 0.34 eV; (0/−1) at 0.66 eV. That study's energy at a charge of 0 isn't plain r²SCAN's, whose self-interaction tends to spread a carrier. The trapped hole's energy is taken from its orbital, as calculated in the same structure without that carrier.", "At a charge of −1, it has 6 O at 2.03 Å, where Ga had 6 O at 1.98 Å. At a charge of +1, it has 6 O at 1.91 to 2.06 Å, where Ga had 6 O at 1.98 Å, and one O atom has moved 1.0 Å off its site.", "At a charge of +1, HSE06 leaves a force of 0.9 eV/Å, net of any in the perfect cell, on an atom, so that state might gain up to some tenths of an eV by relaxing. With self-interaction taken out, the study in r²SCAN traps a hole 0.66 eV from the valence-band top, at a charge of 0. Methods can differ by half an eV or more on such a carrier, even on one structure.", "HSE06 often makes so wide a gap too narrow, by a few tenths of an eV or, in the widest, by over 2 eV, so levels may lie further from one edge or both than is given, and one just inside the true gap may be missed."]}, "run_times": {"this_property": ["Our DFT code, r²SCAN single point (20 atoms, 36 k-points): 8 s on 4 vCPUs (AMD EPYC).", "Our DFT code, HSE06 single point with band energies (20 atoms, 24 k-points, bands at 4 k-points): 86 s on 16 vCPUs (AMD EPYC).", "Our DFT code, r²SCAN single point with band energies (20 atoms, 72 k-points, bands at 4 k-points): 15 s on 4 vCPUs (AMD EPYC).", "Our DFT code, r²SCAN DFPT Γ-point phonons, permittivity and Born charges with their ground state (20 atoms, 36 k-points, further k-points of its own for the field's response): 46 s on 16 vCPUs (AMD EPYC).", "pydefect, finite-size charge corrections, 22 runs: 2 to 3 s each on 4 vCPUs, summing to 49 s.", "Its runs, timed or not, include those on the perfect crystal, and the semilocal search for the defect's structures."]}}